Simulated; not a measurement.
{"formula": "Ge(SeO3)2", "space_group": "P2_1/c", "property": "surface energy and band edges", "of": {"face": "(0 0 1)", "termination": "O, with Se at 0.40 Å beneath it as cut"}, "method": {"name": "r²SCAN on a slab, with HSE06 for the band edges that are marked so", "program": "dft", "known_error": "In our tests on ten faces, ionisation energies were on average 0.4 eV off in HSE06 and 0.8 in r²SCAN, and up to 1.1 and 1.7 too low (MgO), and seven faces' affinities 0.3 and 0.4 eV off on average, and up to 0.9 and 1.2; the surface energy is untested."}, "notes": ["The band edges are the crystal's own, and leave out the face's states in the gap.", "The cut isn't flat, but goes round some atoms.", "The cut breaks 5.7 Ge–O (1.88 Å) bonds per nm², for the two new faces together.", "The slab is bare and stoichiometric. A learned potential (PET-OMat) chose its cut and starting positions, from which r²SCAN relaxed it, with its middle held. A reconstruction may have been missed.", "The remaining notes are on the crystal's structure and ground state.", "The gap in r²SCAN is typically 20 to 30% too narrow, by our tests."], "structure": {"cell": {"a": 5.067, "b": 6.879, "c": 8.83, "beta": 124.1}, "sites": [["Ge", "2a", 0, 0, 0], ["Se", "4e", 0.3106, 0.1727, 0.7964], ["O", "4e", 0.1951, 0.0891, 0.242], ["O", "4e", 0.2882, 0.7128, 0.5872], ["O", "4e", 0.2839, 0.1604, 0.9828]], "relaxed_in": "r²SCAN", "starting_structure": "a calculated one from the Materials Project", "slab": {"atoms": 54, "thickness_A": 21.9, "surface_cell": {"a": 5.07, "b": 6.88, "gamma": 90.0}}}, "values": {"surface_energy_J_per_m2": 0.7, "ionisation_energy_eV": 8.47, "electron_affinity_eV": 3.73, "ionisation_energy_hse06_eV": 9.22, "electron_affinity_hse06_eV": 3.39, "gap_at_face_eV": 3.8, "filled_surface_states_above_valence_top_eV": 0.94, "tensile_surface_stress_averaged_over_directions_N_per_m": 0.4, "outer_atoms_move_out_from_slab_middle_A": {"O": 0.09}}, "ground_state": {"method": "r²SCAN", "program": "dft", "energy_above_hull_meV_per_atom": 0, "magnetic_order": "none"}, "notes_on_the_results": {"notes": ["Another cut of this face gives 0.67 J/m²."]}, "run_times": {"this_property": ["The learned potential PET-OMat, first guess at the structure, which DFT may not use (18 atoms): 9 s on 4 vCPUs (AMD EPYC).", "The learned potential PET-OMat, screening and relaxations of candidate slabs, 3 runs (at most 128 atoms): from 3.0 min (1 face) to 11 min (12 faces) on 16 vCPUs, summing to 17 min.", "r²SCAN relaxation in a fixed cell, 8 runs (cell with vacuum): from 26 s (36 atoms, 12 k-points, 6 steps) to 69 s (54 atoms, 8 k-points, 13 steps) on 16 vCPUs (AMD EPYC), summing to 5.7 min.", "r²SCAN single point, 7 runs (cell with vacuum): from 15 s (54 atoms, 6 k-points) to 30 s (72 atoms, 8 k-points) on 16 vCPUs (AMD EPYC), summing to 2.5 min.", "r²SCAN single point, 8 runs: from 11 s (18 atoms, 48 k-points) to 45 s (36 atoms, 12 k-points, cell with vacuum) on 4 vCPUs (AMD EPYC), summing to 3.5 min.", "r²SCAN single point with band energies, 4 runs (cell with vacuum): from 39 s (54 atoms, 12 k-points, bands at 22 k-points) to 74 s (54 atoms, 12 k-points, bands at 29 k-points) on 16 vCPUs (AMD EPYC), summing to 3.7 min.", "r²SCAN single point with band energies, 2 runs (18 atoms, bands at 1 k-point): 10 s (24 k-points) and 11 s (36 k-points) on 4 vCPUs (AMD EPYC).", "HSE06 single point with band energies (18 atoms, 24 k-points, bands at 5 k-points): 16 s on 16 vCPUs (AMD EPYC).", "HSE06 single point, 4 runs (6 k-points, cell with vacuum): from 48 s (36 atoms) to 99 s (54 atoms) on 16 vCPUs (AMD EPYC), summing to 4.2 min.", "Together these used 9.3 vCPU-hours.", "These runs were for 4 cuts of its faces together."]}}